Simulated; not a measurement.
{"formula": "Sc6Mn2Ga", "space_group": "Immm", "property": "orbital make-up of the electronic states", "method": {"name": "r²SCAN, with Löwdin's projections of the states", "program": "our DFT code", "known_error": "In our tests on 61 crystals, our DFT code and VASP agreed within 0.05 eV on a centre and 1 point on a share nine times in ten, but another choice of orbitals often changes a share by 10 to 60% of itself, and typically moves a centre by 0.1 eV, or by 0.3 for an early metal's d and 0.7 for a metal's p."}, "notes": ["Our DFT code projects the states on free atoms' orbitals, made orthogonal by Löwdin's method, and our own script averages over energy, so counts and shares are approximate.", "A shell's centre is the mean energy of the middle 80% of its filled states, over all its element's atoms, and its marks are the means around their 10% and 90% points. Its count includes its share of the bonds, so a formally empty shell has one too.", "Energies are from the Fermi level, and states are counted down to −12 eV, or −17 for Sc 3d, Ga 4s and Ga 4p. A shell may have gaps between its marks, so its centre is a mean and needn't be a level. Weight in a distant band can pull a mark far out, and the centre too.", "Densities of states are of both spins, and are converged to about 5%, except beside narrow peaks and in dips. Those at the Fermi level are averaged over about 0.1 eV, so beside a steep edge they take in its tail.", "The rest of the states lies in shells that aren't named, such as most elements' outer s, or in no orbital, as between the atoms. Most metals' empty p shells aren't projected on, so their neighbours' counts and shares take in part of that weight.", "The d shell of Sc is wide enough to take in part of the neighbours' states, so its weight in the filled states and at the Fermi level can be too high.", "The remaining notes are on the crystal's structure and ground state.", "r²SCAN can give a metal moments that are too large, or that the real one lacks, and can choose the wrong order."], "caution": "The crystal's structure or ground state is in some doubt; see the notes after the results.", "structure": {"cell": {"a": 8.887, "b": 9.18, "c": 9.245}, "sites": [["Sc", "8l", 0, 0.2123, 0.1744], ["Sc", "8m", 0.3, 0, 0.2485], ["Sc", "8n", 0.3218, 0.2738, 0], ["Mn", "4e", 0.1449, 0, 0], ["Mn", "4i", 0, 0, 0.3677], ["Ga", "2b", 0, 0.5, 0.5], ["Ga", "2d", 0.5, 0, 0.5]], "relaxed_in": "r²SCAN", "starting_structure": "a calculated one from the Alexandria database"}, "values": {"filled_shells": {"Sc 3d": {"electrons_per_atom": 1.9, "centre_eV": -1.25, "lower_mark_eV": -3.1, "upper_mark_eV": -0.2}, "Mn 3d": {"electrons_per_atom": 5.8, "centre_eV": -2.46, "lower_mark_eV": -3.4, "upper_mark_eV": -0.8}, "Ga 4s": {"electrons_per_atom": 1.3, "centre_eV": -6.37, "lower_mark_eV": -7.1, "upper_mark_eV": -3.5}, "Ga 4p": {"electrons_per_atom": 3.0, "centre_eV": -1.96, "lower_mark_eV": -3.7, "upper_mark_eV": -0.7}}, "states_at_the_fermi_level_per_eV_per_atom": 0.87, "mean_states_per_eV_per_atom_in_ranges_from_the_fermi_level": {"−1.5 to 0 eV": 0.93, "−0.3 to 0 eV": 0.82, "0 to 0.3 eV": 0.96, "0 to 1.5 eV": 1.24}, "shares_at_the_fermi_level_percent": {"Sc 3d": 64, "Mn 3d": 18, "Ga 4p": 3, "the rest": 16}, "states_at_the_fermi_level_per_eV_per_atom_of_its_element": {"Sc 3d": 0.83, "Mn 3d": 0.69, "Ga 4s": 0.015, "Ga 4p": 0.23}}, "ground_state": {"method": "r²SCAN", "program": "our DFT code", "energy_above_hull_meV_per_atom": 66, "magnetic_order": "ferromagnetic", "kind_of_order_is_decided_in_this_method": false}, "notes_on_the_results": {"notes": ["Within 1.5 eV of the Fermi level the density of states, per eV and atom and averaged over about 0.1 eV, is highest (1.94) at +1.45 eV. Within 1.5 eV of the Fermi level it is lowest (0.70) at −1.40 eV.", "The remaining notes are on the crystal's structure and ground state.", "The magnetic order is undecided, since the lowest states are too close to rank with confidence."]}, "run_times": {"this_property": ["Our DFT code, r²SCAN single point with density of states (18 atoms, 6×6×6 k-mesh, 11×11×11 k-mesh for the density of states, spin-polarised): 6.0 min on 16 vCPUs (Intel Xeon)."]}}